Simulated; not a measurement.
{"formula": "YBiTeO6", "space_group": "P-31c", "property": "orbital make-up of the electronic states", "method": {"name": "r²SCAN, with Löwdin's projections of the states", "program": "our DFT code", "known_error": "In our tests on 61 crystals, our DFT code and VASP agreed within 0.05 eV on a centre and 1 point on a share nine times in ten, but another choice of orbitals often changes a share by 10 to 60% of itself, and typically moves a centre by 0.1 eV, or by 0.3 for an early metal's d and 0.7 for a metal's p."}, "notes": ["Our DFT code projects the states on free atoms' orbitals, made orthogonal by Löwdin's method, and our own script averages over energy, so counts and shares are approximate.", "A shell's centre is the mean energy of the middle 80% of its filled states, over all its element's atoms, and its marks are the means around their 10% and 90% points. Its count includes its share of the bonds, so a formally empty shell has one too.", "What a shell has below the lowest energy that is counted, as in the 2s bands of N, O and F, is left out, so its count can be short.", "Energies are from the valence-band top, and states are counted down to −12 eV, or −17 for Bi 6s and Te 5s. A shell may have gaps between its marks, so its centre is a mean and needn't be a level. Weight in a distant band can pull a mark far out, and the centre too.", "The shares of the highest filled and the lowest empty state are means over any states that are degenerate with them. Those within 0.3 eV can differ, since a flatter band nearby can outweigh that state.", "The rest of the states lies in shells that aren't named, such as most elements' outer s, or in no orbital, as between the atoms. Most metals' empty p shells aren't projected on, so their neighbours' counts and shares take in part of that weight.", "The d shell of Y is wide enough to take in part of the neighbours' states, so its weight in the filled states can be too high.", "These states are calculated without spin–orbit coupling, which would split Bi 6p and Te 5p.", "The remaining notes are on the crystal's structure and ground state.", "With spin–orbit coupling a gap in r²SCAN is usually too narrow, so it needn't be nearer the real one than the gap without."], "values": {"filled_shells": {"Y 4d": {"electrons_per_atom": 1.1, "centre_eV": -3.28, "lower_mark_eV": -6.2, "upper_mark_eV": -1.4}, "Bi 6s": {"electrons_per_atom": 1.8, "centre_eV": -8.45, "lower_mark_eV": -10.8, "upper_mark_eV": -1.0}, "Bi 6p": {"electrons_per_atom": 1.2, "centre_eV": -4.22, "lower_mark_eV": -6.7, "upper_mark_eV": -2.5}, "Te 5s": {"electrons_per_atom": 0.7, "centre_eV": -9.71, "lower_mark_eV": -10.9, "upper_mark_eV": -8.0}, "Te 5p": {"electrons_per_atom": 1.2, "centre_eV": -5.71, "lower_mark_eV": -6.3, "upper_mark_eV": -4.3}, "O 2p": {"electrons_per_atom": 5.0, "centre_eV": -2.77, "lower_mark_eV": -6.1, "upper_mark_eV": -1.1}}, "shares_within_0.3_eV_of_the_valence_band_top_percent": {"O 2p": 81, "Bi 6s": 13, "Te 5p": 1, "Bi 6p": 1, "the rest": 3}, "shares_within_0.3_eV_of_the_conduction_band_bottom_percent": {"O 2p": 31, "Bi 6p": 27, "Te 5s": 22, "Y 4d": 7, "the rest": 13}, "shares_of_the_highest_filled_state_percent": {"O 2p": 83, "Bi 6s": 14, "Te 5p": 1, "the rest": 3}, "shares_of_the_lowest_empty_state_percent": {"Bi 6p": 32, "O 2p": 26, "Te 5s": 18, "Y 4d": 7, "the rest": 17}}, "structure": {"cell": {"a": 5.591, "c": 9.497}, "sites": [["Y", "2c", "1/3", "2/3", 0.25], ["Bi", "2b", 0, 0, 0], ["Te", "2d", "2/3", "1/3", 0.25], ["O", "12i", 0.0435, 0.3811, 0.6365]], "relaxed_in": "r²SCAN", "starting_structure": "a calculated one from the Alexandria database"}, "ground_state": {"method": "r²SCAN", "program": "our DFT code", "energy_above_hull_meV_per_atom": 94, "magnetic_order": "none"}, "notes_on_the_results": {"notes": ["The remaining notes are on the crystal's structure and ground state.", "Without spin–orbit coupling, a wide gap in r²SCAN of an oxide of Bi is typically within about 10% of the measured edge of absorption."]}, "run_times": {"this_property": ["Our DFT code, r²SCAN single point with density of states (18 atoms, 75 k-points, 864-point k-mesh for the density of states): 15 s on 16 vCPUs (AMD EPYC)."]}}